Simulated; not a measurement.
{"fragment": "cyclo[CH(SiCl2)CHCHCHCH]", "formula": "SiC5H5Cl2", "face": "ZrSi₂(021)", "about": "Part of a network of reactions for the thermal atomic layer deposition of ZrSi2 on itself. The slab was cut from the crystal at rev-vdW-DF2's lattice (a = 3.698, b = 14.789, c = 3.674 Å), and is 8.9 Å thick, with its lowest 56% of atoms held and Si outermost. In rev-vdW-DF2 it had the lowest surface energy, by only 2.8%, of 36 endings of 9 low-index faces that aren't polar, each in its smallest cell, at chemical potentials midway between those of the film's equilibria with its two neighbouring solids. In rev-vdW-DF2's tests of this slab with Cl, CO and an adatom, a finer k-mesh than the energies' moved an energy of adsorption by up to 0.02 eV (1.3%), a wider cell (where the site was the same) by 0.03 eV (2.3%), and more held layers by 0.10 eV (7.1%), where the percentages are of those energies' mean size. By rev-vdW-DF2's static energies this ending would take up more Si even at the film's Si-poor limit, so a lone fragment here binds to a face that would probably be partly covered.", "method": "Plane-wave PAW DFT. rev-vdW-DF2 made the structures and vibrations, from starts that learned potentials proposed, and r²SCAN+rVV10, optB88-vdW and RPBE are single points on those structures. optB88-vdW is close kin to rev-vdW-DF2, so their agreement shows little, and RPBE has no dispersion, so it binds large fragments too weakly. A star marks what is adsorbed. Each fragment is alone in its cell on a clean face, where a film that grows is crowded and rough. Energies are electronic, with no zero-point energy unless they say so. The slab is Zr18Si36, with its lowest 30 atoms held, in a cell of 0.92 nm² by 25 Å, with a dipole correction. Its k-mesh is 2×2 shifted for structures and 3×3 for energies, which are extrapolated from a Gaussian smearing of 0.2 eV. Each energy had a search for lower electronic states. rev-vdW-DF2's also tested for a magnet, and the other methods have spin only where it found one. Free molecules and solids were relaxed in rev-vdW-DF2 too, in cells and meshes of their own, and each method has one cutoff for them and the slab. Atoms count as bonded within 1.22 times the sum of their covalent radii plus 0.1 Å, and hollows of different stacking aren't told apart. Wavenumbers are with the slab held still, so by the reduced mass the stretch of a bond to one of its atoms is too low, by up to about half where that atom is much the lighter.", "search": "The learned potential PET-MAD relaxed 112 starts, which were made by docking it at random sites. It then tried 96 changes to the lowest. Another learned potential relaxed 144 more starts. DFT relaxed 5 of the proposed structures.", "known_errors": ["Against 9 binding energies of H, O and small molecules on Ru, Rh and Ir, derived from measurements, the mean absolute error was 0.33 eV (29% of the mean size) in rev-vdW-DF2, 0.49 (43%) in r²SCAN+rVV10, 0.33 (29%) in optB88-vdW and 0.29 (25%) in RPBE. In rev-vdW-DF2, all of them were too strong. RPBE's error is mostly that of NH₃ and two alkanes, which it binds too weakly or not at all. In rev-vdW-DF2, 7 differences between them of over 0.2 eV (0.61 on average) were 25% off, and 100% had the right sign. So rev-vdW-DF2 missed our pass mark (0.2 eV and 25%, with differences under 50% off and 85% right in sign). Trends between faces are barely tested. No measured case had a halogen, a precursor or a large ligand, or was on Mo or a compound.", "A random 75 early fragments were searched again, about three times as hard and from another seed. In rev-vdW-DF2 that found a state over 0.1 eV lower (3% of a mean formation energy) in 6 of them, by at most 0.8 eV. The larger ones among them had had about 50 to 65 starts on PET-MAD, where later ones have 112."], "first_starts_that_became_something_else_on_PET-MAD": {"cyclo[CH(SiCl)CHCHCHCH]* + Cl*": 9, "[Cl][Si]1([Cl])[CH]2[CH][CH][CH][CH]21*": 3, "(Cp)* + SiCl2*": 3, "[Cl][Si]1[CH]2[CH][CH][CH][CH]21* + Cl*": 2, "others": 4}, "formation_energy_eV": {"reaction": "2 HCl(g) + SiH4(g) + 5 CH4(g) → cyclo[CH(SiCl2)CHCHCHCH]* + 10.5 H2(g)", "rev-vdW-DF2": 2.85, "r²SCAN+rVV10": 3.41, "optB88-vdW": 2.81, "RPBE": 5.34, "range": "2.53 eV, 70% of their mean size (0.60 eV without RPBE)", "signs": "agree"}, "in_rev-vdW-DF2": {"bonded": "Si to 1 Si; Cl to 1 Zr; C to 1 Si and 1 Zr; C to 1 Si", "bonds_to_the_slab_Å": {"Si2–Si(s)": [2.3], "Cl3–Zr(s)": [2.92], "C6–Si(s)": [1.99], "C6–Zr(s)": [2.86], "C8–Si(s)": [2.14]}, "own_bonds_Å": {"Cl1–Si2": 2.08, "Si2–Cl3": 2.14, "Si2–C4": 1.92, "C4–C6": 1.55, "C6–C8": 1.5, "C8–C10": 1.45, "C4–C12": 1.5, "C10–C12": 1.35}, "bader_charge_e": -1.19, "bader_charges_e": {"Cl1": -0.75, "Si2": 1.65, "Cl3": -0.77, "C4": -0.61, "C6": -0.55, "C8": -0.3, "C10": -0.02, "C12": -0.05}, "work_function_eV": {"clean": 4.95, "with_it": 4.35}, "d_band_centre_of_the_bonded_atoms_when_clean_eV": 1.31, "largest_move_of_a_slab_atom_Å": 0.25, "wavenumbers_cm-1": "57 58 74 94 116 120 151 172 185 244 301 305 417 441 505 523 629 708 739 784 789 890 897 927 987 1027 1042 1056 1101 1129 1192 1263 1339 1526 2795 2837 3016 3107 3134", "poses_and_their_eV_above_it_on_the_structures_mesh": [["Si to 1 Si; Cl to 1 Zr; C to 1 Si and 1 Zr; C to 1 Si", 0.0], ["Si to 1 Si; Cl to 1 Zr; C to 1 Si; C to 1 Zr (×2)", 0.06], ["Cl to 1 Zr; Si to 1 Si; C to 1 Si; C to 1 Zr", 0.14], ["Cl to 1 Zr; Si to 1 Si", 0.15], ["Si to 1 Si; C to 1 Zr; C to 1 Si (×2); C to 1 Si and 1 Zr", 0.31]], "structure_Å": "Cl1 0.00 0.00 2.97; Si2 -0.36 1.48 1.56; Cl3 -2.42 1.97 1.89; C4 0.60 3.04 2.15; H5 -0.07 3.41 2.96; C6 0.90 4.20 1.18; H7 0.19 5.06 1.26; C8 2.34 4.54 1.38; H9 2.70 5.57 1.31; C10 2.90 3.58 2.31; H11 3.94 3.56 2.62; C12 1.95 2.70 2.73; H13 2.10 1.87 3.41; Si(s) -0.22 0.71 -0.60; Zr(s) -2.61 2.24 -1.01; Zr(s) -0.51 5.28 -1.07; Si(s) 1.81 3.73 -0.52"}, "run_times": ["a search for a fragment's poses with the learned potential PET-MAD (67 atoms): 654 s on 16 vCPUs (Intel Xeon).", "relaxations with a learned potential, and not DFT (67 atoms): 28 s on one shared H100.", "rev-vdW-DF2 relaxation of a slab, 6 runs (54 to 67 atoms): 18 to 277 s each on 16 vCPUs (AMD EPYC, Intel Xeon).", "rev-vdW-DF2 single point on a slab, with a search for lower electronic states, 4 runs (54 to 67 atoms): 11 to 122 s each on 16 vCPUs (AMD EPYC).", "r²SCAN+rVV10 single point on a slab, with a search for lower electronic states, 2 runs (54 to 67 atoms): 105 to 131 s each on 16 vCPUs (Intel Xeon).", "optB88-vdW single point on a slab, with a search for lower electronic states, 2 runs (54 to 67 atoms): 25 to 50 s each on 16 vCPUs (AMD EPYC, Intel Xeon).", "RPBE single point on a slab, with a search for lower electronic states, 2 runs (54 to 67 atoms): 16 to 19 s each on 16 vCPUs (AMD EPYC).", "rev-vdW-DF2 force constants of an adsorbate by finite differences in the DFT code, 3 runs (67 atoms): 186 to 435 s each on 16 vCPUs (AMD EPYC, Intel Xeon)."]}